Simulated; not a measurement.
{"formula": "Bi6TeO12", "space_group": "R-3", "property": "point defect", "of": {"defect": "Cl on O's site", "site": ["O", "18f", 0.039, 0.2019, 0.3902]}, "method": {"name": "HSE06 supercell at one k-point, with the atoms held where r²SCAN+rVV10 left them after a search in PBEsol, and corrected for its size", "program": "VASP 6.6.1, with our DFT code for the band gap and the permittivities, and pydefect 0.10.1 for the correction", "known_error": "Twenty donors' levels were 0.13 eV from measured ones on average, but the eight deeper than 0.1 eV were 0.3 off and the worst 1.2."}, "notes": ["Charges from +1 to −1 were calculated, in a supercell of 76 atoms whose images lie 10.4 Å apart. There, at one mean-value k-point, away from Γ, VASP relaxed twelve defect structures with PBEsol, and then, with r²SCAN+rVV10, the best at each charge that the defect held. A relaxation stops, often at its first step in the second functional, once it is predicted to gain under 4 meV more in the first or 8 meV in the second, and that gain is counted. One that runs out of steps may have up to 50 meV left. The size correction (after Kumagai and Oba) uses a static permittivity of 21 to 40 by axis. Of two sites it is on the one that is lowest at a charge of +1, by 0.01 eV in PBEsol. Its other charges were started only there, and on another site its levels may differ.", "Only the nearest neighbours are listed, so longer bonds may be left out.", "In such a compound of Bi, HSE06's gap may be too wide as well as too narrow, and the levels' depths err with it.", "The remaining notes are on the crystal's structure and ground state.", "Without spin–orbit coupling, a wide gap in r²SCAN+rVV10 of an oxide of Bi is typically within about 10% of the measured edge of absorption.", "With spin–orbit coupling a gap in r²SCAN+rVV10 is usually too narrow, so it needn't be nearer the real one than the gap without."], "values": {"host_band_gap_eV": 3.52, "stable_charges": [1, -1], "transition_levels": [{"charges": "+1/-1", "above_valence_band_eV": 2.09, "below_conduction_band_eV": 1.43}]}, "structure": {"cell": {"a": 10.41, "c": 9.317}, "sites": [["Bi", "18f", 0.0465, 0.2393, 0.6558], ["Te", "3a", 0, 0, 0], ["O", "18f", 0.0428, 0.172, 0.8845], ["O", "18f", 0.039, 0.2019, 0.3902]], "relaxed_in": "r²SCAN+rVV10", "starting_structure": "a calculated one from the Open Quantum Materials Database"}, "ground_state": {"method": "r²SCAN+rVV10", "program": "our DFT code", "energy_above_hull_meV_per_atom": 17, "magnetic_order": "none"}, "notes_on_the_results": {"notes": ["VASP then ran HSE06 on three of the defect's structures and on the perfect cell, with the atoms held. Those are the states that were stable in r²SCAN or might become so, and the hybrid hasn't tested any other charge. The valence-band top is the perfect cell's highest level, moved by r²SCAN's step from its k-point to the true top, and the gap of 3.5 eV is HSE06's by our DFT code. These values leave out spin–orbit coupling, which narrows the ground state's gap by 0.23 eV.", "As the Fermi level rises through the gap, the defect's charge goes from +1 to −1. (+1/−1) lies 2.09 eV above the valence-band top and 1.43 eV below the conduction-band bottom. It takes more than one electron at once (negative U), and there the charge 0 lies 0.66 eV higher.", "Counting from the valence-band top, the study from r²SCAN+rVV10's energies, in the same gap, has (+1/−1) at 2.04 eV.", "At a charge of +1, it has 4 Bi at 2.56 to 2.82 Å and 5 O at 2.85 to 3.05 Å, where O had 4 Bi at 2.17 to 2.67 Å and 5 O at 2.81 to 3.18 Å, and lies 0.3 Å off the site. At a charge of −1, it has 4 Bi at 2.60 to 3.09 Å and 4 O at 2.93 to 3.16 Å, where O had 4 Bi at 2.17 to 2.67 Å and 4 O at 2.81 to 3.18 Å, and lies 0.6 Å off the site, and 2 O atoms have moved 0.7 to 0.9 Å off their sites."]}, "run_times": {"this_property": ["Our DFT code, r²SCAN single point (19 atoms, 54 k-points): 9 s on 4 vCPUs (AMD EPYC).", "Our DFT code, r²SCAN single point (19 atoms, 144 k-points): 9 s on 16 vCPUs (AMD EPYC).", "Our DFT code, r²SCAN single point with band energies, 3 runs (19 atoms, 54 k-points): from 9 s (bands at 48 k-points) to 12 s (bands at 68 k-points) on 16 vCPUs (AMD EPYC), summing to 30 s.", "Our DFT code, r²SCAN single point with band energies (19 atoms, 80 k-points, bands at 4 k-points): 12 s on 4 vCPUs (AMD EPYC).", "Our DFT code, HSE06 single point with band energies (19 atoms, 54 k-points, bands at 3 k-points): 1.8 min on 16 vCPUs (AMD EPYC).", "Our DFT code, r²SCAN DFPT Γ-point phonons, permittivity and Born charges with their ground state (19 atoms, 54 k-points, further k-points of its own for the field's response): 49 s on 16 vCPUs (AMD EPYC).", "pydefect, finite-size charge corrections, 13 runs: 2 to 4 s each on 4 vCPUs, summing to 33 s.", "Its runs, timed or not, include those on the perfect crystal, and the semilocal search for the defect's structures."]}}